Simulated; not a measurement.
{"formula": "Ra2GdTaO6", "space_group": "Fm-3m", "property": "Mössbauer parameters", "of": {"nucleus": "155Gd"}, "method": {"name": "r²SCAN", "program": "dft", "known_error": "In our tests its isomer shifts missed 17 measured ones by 0.02 mm/s on average, of a range of 0.7."}, "notes": ["The parameters are for atoms at rest. Velocities are for the γ ray of 86.5 keV.", "The isomer shift is against a source in SmPd₃, from the density at the nucleus by a straight line that is fitted to the measured shifts of 17 sites. Thirteen of those sites are in closely related silicides, and none is in an oxide.", "The values leave out spin–orbit coupling.", "The remaining notes are on the crystal's structure and ground state.", "Nearly all the compounds of Ra from which the hull is built are copies of like elements' compounds, so a missing competing phase is likelier than usual.", "In a wide-gap oxide of Ti, V, Nb, Ta, Mo or W, the gap in r²SCAN is typically 0 to 15% below the measured edge of absorption, by our tests.", "With spin–orbit coupling a gap in r²SCAN is usually too narrow, so it needn't be nearer the real one than the gap without.", "r²SCAN can choose the wrong magnetic order, or give one to a crystal that really has none."], "caution": "The crystal's structure or ground state is in some doubt; see the notes after the results.", "structure": {"cell": {"a": 8.595}, "sites": [["Ra", "8c", 0.25, 0.25, 0.25], ["Gd", "4a", 0, 0, 0], ["Ta", "4b", 0.5, 0.5, 0.5], ["O", "24e", 0.2669, 0, 0]], "relaxed_in": "r²SCAN", "starting_structure": "a guess, made by putting other elements into another crystal's structure, with its cell estimated from like compounds, by learned potentials and a fit to DFT's volumes"}, "values": {"sites": {"Gd": {"isomer_shift_mm_per_s": 0.46, "quadrupole_coupling_mm_per_s": 0}}}, "ground_state": {"method": "r²SCAN", "program": "dft", "energy_above_hull_meV_per_atom": 0, "magnetic_order": "ferromagnetic", "kind_of_order_is_decided_in_this_method": false}, "notes_on_the_results": {"notes": ["No hyperfine field is given, since in our tests at Eu and Gd its contact part was 3 to 8 times the whole measured field.", "The remaining notes are on the crystal's structure and ground state.", "The magnetic order is undecided, since the lowest states are too close to rank with confidence.", "The gap depends on the order: in r²SCAN and on the same k-points, another state, with opposed spins and no net moment, has a gap that is 0.09 eV wider."]}, "run_times": {"this_property": ["r²SCAN single point with electric field gradients (10 atoms, 6×6×6 k-mesh, spin-polarised): 42 s on 4 vCPUs (Intel Xeon)."]}}